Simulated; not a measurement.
{"formula": "YCuSc4S8", "space_group": "R3m", "property": "refractive index and optical absorption", "method": {"name": "r²SCAN by independent particles, moved to HSE06's gap, without excitons, local fields, phonons or spin–orbit coupling", "program": "dft", "known_error": "In our tests on 54 crystals with direct gaps over 1.2 eV, it missed the refractive index measured below the gap by 3% on average, while Abbe numbers were about a quarter too high, and absorption near the edge was often only half the measured."}, "notes": ["The onsets share the error of HSE06's gap. In our tests on 80 compounds of Cu or Ag, HSE06 missed the measured gap by 0.35 eV on average, and was usually too narrow.", "The remaining notes are on the crystal's structure and ground state.", "r²SCAN puts Cu's and Ag's filled d levels too high, so such a compound's gap is typically 0.6 to 1.1 eV too narrow, and can close."], "values": {"refractive_index_at_long_wavelengths": 2.54, "electronic_permittivity": 6.47, "refractive_index_at_589_nm": 2.85, "refractive_index_at_589_nm_by_polarisation": {"across c": 2.86, "along c": 2.85}, "birefringence_at_long_wavelengths": 0.001, "birefringence_at_589_nm": 0.01, "abbe_number": null, "onset_of_direct_absorption_at_1_per_μm_eV": 2.18, "onset_above_band_gap_eV": 0.06, "onset_of_direct_absorption_at_10_per_μm_eV": 3.05, "direct_absorption_at_589_nm_per_μm": 0, "efficiency_of_an_ideal_solar_cell_0.5_μm_thick_by_direct_absorption_percent": 18.3}, "structure": {"cell": {"a": 7.514, "c": 18.764}, "sites": [["Y", "3a", 0, 0, 0], ["Cu", "3a", 0, 0, 0.3724], ["Sc", "3a", 0, 0, 0.6245], ["Sc", "9b", 0.1744, 0.8256, 0.8285], ["S", "3a", 0, 0, 0.243], ["S", "3a", 0, 0, 0.7562], ["S", "9b", 0.1652, 0.8348, 0.0855], ["S", "9b", 0.1726, 0.8274, 0.5735]], "relaxed_in": "r²SCAN", "starting_structure": "a calculated one from the Alexandria database"}, "ground_state": {"method": "r²SCAN", "program": "dft", "energy_above_hull_meV_per_atom": 65, "magnetic_order": "none"}, "notes_on_the_results": {"notes": ["Every transition is moved up by 0.87 eV, which makes the least direct gap 2.12 eV, as in HSE06. That is also its band gap.", "The transition across r²SCAN's least direct gap, at Γ, is weak: its Kane energy 2|p|²/m is 0.14 eV, as a mean over polarisations (0.21 across c and 0.00 along c). Several states lie at each end, and the Kane energy is summed over those at one end. The first transition at that point whose mean Kane energy is 1 eV or more lies 1.32 eV higher.", "The polarisations' onsets lie close together: their spread, from where one reaches 1 per μm to where all do, is 0.06 eV.", "Up to 9 eV, the mean ε₂, smoothed by 0.1 eV, has peaks of 6.2 at 3.3 eV, 5.4 at 4.0 eV, 8.3 at 5.6 eV and 7.2 at 7.0 eV.", "The mean index rises by 0.2446 from 656 to 486 nm, for an Abbe number of 7.6, which doesn't count, since the crystal absorbs at or near those wavelengths.", "Sunlight (AM1.5G) offers 12.1 mA/cm² above the band gap of 2.12 eV, of which a film 500 nm thick on a mirror, with no reflection at its front, absorbs 10.9. With only the radiative loss of a perfect absorber with that gap, a film's efficiency would be 18.3%."]}, "run_times": {"this_property": ["HSE06 single point (14 atoms, 4×4×4 k-mesh): 20 s on 16 vCPUs (AMD EPYC).", "r²SCAN single point with independent-particle optics (14 atoms, 4×4×4 k-mesh, 144 bands, k·p interpolation between the k-points): 55 s on 4 vCPUs (AMD EPYC).", "r²SCAN single point with independent-particle optics (14 atoms, 4×4×4 k-mesh, 1 k-point for the optics, 46 empty bands): 20 s on 4 vCPUs (AMD EPYC).", "Together these used 10 vCPU-minutes."]}}